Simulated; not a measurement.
{"formula": "NiMnTeO6", "space_group": "P4_2nm", "property": "electronic permittivity and Born charges", "method": {"name": "HSE06 perturbation theory, with the ions held, on the structure from r²SCAN+U (U = 2.4 eV on Ni and 1.7 eV on Mn), in its magnetic order", "program": "dft", "known_error": "In our tests of HSE06 on 15 magnetic insulators, beside four in which it gave no value or didn't finish, the electronic permittivity was typically 6% from the measured one, and no crystal's mean error was much over 10%, except in two compounds of Eu, whose values were 20 and 51% too high."}, "notes": ["The indices and the reflectance, at normal incidence, hold well below the gap and above the vibrations, and the polarisability is by Clausius and Mossotti's relation. A single permittivity is a mean over directions, and the single index and the reflectance follow from the mean electronic permittivity. The principal indices are listed lowest first, and the birefringence is their spread.", "Tensors have x along a and y in the plane of a and b, and a Born tensor is that of the atom at its site's listed position, with a row for each direction of the field. An element's sites are numbered in the structure's order.", "The structure's stability wasn't tested in HSE06.", "The values leave out spin–orbit coupling.", "The remaining notes are on the crystal's structure and ground state.", "In our tests on oxides, the gap in r²SCAN with a U missed measured ones by 0.5 eV on average, and was about as often too wide as too narrow.", "r²SCAN+U can choose the wrong magnetic order, or give one to a crystal that really has none."], "caution": "Some of these results are doubtful; see the notes after them.", "values": {"electronic_permittivity": 6.1, "refractive_index": 2.47, "principal_refractive_indices": [2.414, 2.414, 2.577], "birefringence": 0.163, "reflectance_below_the_gap": 0.179, "electronic_polarisability_Å3_per_formula_unit": 13.9, "electronic_permittivity_tensor": [[5.83, 0, 0], [0, 5.83, 0], [0, 0, 6.64]], "born_charges_e": [{"site": "Ni", "mean": 2.15, "tensor": [[2.04, -0.3, 0], [-0.3, 2.04, 0], [0, 0, 2.38]]}, {"site": "Mn", "mean": 4.64, "tensor": [[4.49, -0.93, 0], [-0.93, 4.49, 0], [0, 0, 4.96]]}, {"site": "Te", "mean": 6.16, "tensor": [[6.05, -0.94, 0], [-0.94, 6.05, 0], [0, 0, 6.37]]}, {"site": "O1", "mean": -1.95, "tensor": [[-1.49, -0.35, -0.5], [-0.35, -1.49, -0.5], [-0.27, -0.27, -2.86]]}, {"site": "O2", "mean": -2.29, "tensor": [[-2.22, -1.12, 0.56], [-1.12, -2.22, 0.56], [0.82, 0.82, -2.41]]}, {"site": "O3", "mean": -2.25, "tensor": [[-2.58, -1.47, -0.64], [-1.47, -2.58, -0.64], [-0.2, -0.2, -1.58]]}]}, "structure": {"cell": {"a": 4.544, "c": 8.961}, "sites": [["Ni", "2a", 0, 0, 0], ["Mn", "2a", 0, 0, 0.3309], ["Te", "2a", 0, 0, 0.6673], ["O", "4c", 0.1871, 0.1871, 0.4976], ["O", "4c", 0.1989, 0.1989, 0.1727], ["O", "4c", 0.201, 0.201, 0.8269]], "relaxed_in": "r²SCAN+U (U = 2.4 eV on Ni and 1.7 eV on Mn)", "starting_structure": "a calculated one from the Alexandria database"}, "ground_state": {"method": "r²SCAN+U", "program": "dft", "energy_above_hull_meV_per_atom": 0, "magnetic_order": "ferromagnetic"}, "notes_on_the_results": {"notes": ["Where the gap without exact exchange is narrow or closed, as it is here, HSE06's electronic permittivity can be far off."]}, "run_times": {"this_property": ["HSE06 single point (18 atoms, 75 k-points, spin-polarised): 53 s on 16 vCPUs (AMD EPYC).", "HSE06 DFPT permittivity and Born charges with their ground state (18 atoms, 75 k-points, further k-points of its own for the field's response, spin-polarised): 5.0 min on 32 vCPUs (AMD EPYC).", "Together these used 2.9 vCPU-hours."]}}